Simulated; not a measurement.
{"molecule": "TiCl2(NEtMe)", "what": "The cross section and rate for the ionisation of dichloro(ethylmethylamido)titanium by electrons, with its polarisability, in the gas", "formula": "C3H8Cl2NTi", "ligands": {"NEtMe": "ethylmethylamido"}, "about": "Each species is calculated as one molecule in vacuum, in its lowest form found. Molecules are chosen to fill series, and some have never been made.", "series": ["The ions of MCl2(NEtMe), in the gas", "The ions of TiCl2X, in the gas", "The ions of TiClₙ(NEtMe), in the gas", "The ions of TiCl₃₋ₙ(NEtMe)ₙ, in the gas"], "method": {"structure": "The lowest form found of the neutral, a doublet, from starts that the learned potential OrbMol-v2 proposed. It was relaxed in ωB97X-D3(BJ), in PySCF.", "cross_section": "The binary-encounter-Bethe (BEB) model of Kim and Rudd (Phys. Rev. A 50, 3954), a formula with no fitted constant, on the binding and kinetic energies of Hartree–Fock orbitals from PySCF 2.15.1. Those are in def2-TZVP. The level with the largest share (57%) of the orbital that ωB97X-D3(BJ)'s ion lacks is moved to ωB97M-V's vertical ionisation energy, as is any that lies above that, and the others keep Hartree–Fock's energies, which are often too deep. The rates depend strongly on those levels, so they're rougher than the peak. It's the total over all the ions that a collision gives, but leaves out excitation followed by autoionisation. Orbitals of like energies are listed together. Atoms beyond Ne have that basis uncontracted, and SBKJC core potentials, after Huo and Kim (Chem. Phys. Lett. 319, 576). Ionisation from those cores is left out.", "on_G₀W₀'s_levels": "The same sum, on ωB97X-D3(BJ)'s orbitals in that basis, with their binding energies from PySCF's G₀W₀ (density-fitted, by analytic continuation), and with no level moved. Each estimates a band of the photoelectron spectrum, without spin–orbit coupling, though beyond about 20 eV a real band often breaks up into satellites. Levels that DFT puts deeper than 40 eV only keep DFT's energies, and are marked so. A level's make-up is Löwdin's, in the free atoms' orbitals. Each spin has levels of its own, which only roughly stand for the ion's multiplets.", "dipole_and_polarisability": "ωB97M-V without its VV10 term, in PySCF, with all electrons in x2c-TZVPPall and diffuse functions. The polarisability is the electronic part alone, from the dipole in small static fields."}, "checks_against_measurements": ["On 1 measured peak cross section of a transition metal's compound, BEB on Hartree–Fock's levels is off by 0.30 Å² (2.0%), but that is too few to judge. BEB on G₀W₀'s levels is off by 9.7%.", "The rates, and the cross sections away from the peak, aren't checked.", "On 23 measured first photoelectron bands of transition metals' compounds (mostly closed shells), G₀W₀ is off by a mean of 0.25 eV (2.6%) and at most 0.7 eV, which passes the limit of 5% that was set beforehand. Their deeper levels aren't checked.", "On 16 measured polarisabilities (of hydrides, halides, three metallocenes and OsO4), ωB97M-V is off by a mean of 0.31 Å³ (3.6%), which passes the limit of 6% that was set beforehand, as do its trends. It had no case like this one, so this counts as unchecked."], "doubts": ["Some of these results are doubtful; see the notes after them."], "vertical_ionisation_energy_eV": {"ωB97M-V": 7.9, "PBE0-D3(BJ)": 7.7, "r²SCAN-D4": 7.4, "B2GP-PLYP-D3(BJ)": 7.37, "CCSD(T)": 7.52}, "Hartree–Fock_orbitals_[binding_eV,kinetic_eV,electrons]": [[10.1, 42.3, 1], [10.4, 42.8, 1], [11.9, 59.2, 1, "moved to the ionisation energy"], [12.3, 24.2, 2], [12.5, 22.4, 3], [12.5, 31.6, 3], [13.2, 33.9, 2], [13.4, 28.5, 2], [13.8, 32.1, 2], [14.0, 27.0, 1], [14.4, 31.7, 2], [14.7, 53.1, 1], [15.2, 28.4, 2], [15.6, 34.0, 2], [16.5, 30.3, 2], [17.5, 29.2, 2], [18.1, 28.4, 2], [22.0, 38.4, 2], [24.9, 37.7, 2], [27.7, 37.4, 2], [28.8, 15.7, 4], [32.6, 46.9, 2], [49.5, 66.3, 1], [51.0, 65.0, 2], [52.5, 65.6, 2], [53.4, 65.8, 1], [80.9, 37.2, 1], [82.8, 37.2, 1], [306.3, 436.0, 6], [423.2, 601.9, 2]], "BEB_cross_section_Å²": {"8 eV": 0.00727, "10 eV": 0.161, "12 eV": 0.499, "15 eV": 2.27, "20 eV": 6.6, "30 eV": 12.8, "50 eV": 18.0, "70 eV": 19.2, "100 eV": 18.7, "200 eV": 14.9, "500 eV": 8.8, "1000 eV": 5.34}, "its_peak": {"eV": 76, "Å²": 19.2}, "BEB_rate_coefficient_for_Maxwellian_electrons_m³_per_s": {"kT = 2 eV": {"value": 4.1e-16, "with_the_methods'_highest_and_lowest_ionisation_energies": [4.1e-16, 4.8e-16]}, "kT = 3 eV": {"value": 3.4e-15, "with_the_methods'_highest_and_lowest_ionisation_energies": [3.4e-15, 3.6e-15]}, "kT = 5 eV": {"value": 2.3e-14, "with_the_methods'_highest_and_lowest_ionisation_energies": [2.3e-14, 2.4e-14]}, "kT = 10 eV": {"value": 1.3e-13, "with_the_methods'_highest_and_lowest_ionisation_energies": [1.3e-13, 1.3e-13]}}, "on_G₀W₀'s_levels": {"G₀W₀_levels_[binding_eV,kinetic_eV,electrons,make-up]": [[8.2, 87.0, 1, "75% Ti 3d"], [9.5, 46.6, 2, "60% N 2p"], [11.4, 26.1, 2, "86% Cl 3p"], [11.5, 31.5, 2, "66% Cl 3p"], [11.7, 23.6, 4, "92% Cl 3p"], [12.3, 32.7, 4, "60% Cl 3p"], [12.9, 31.8, 2, "59% Cl 3p"], [12.9, 34.7, 1, "32% C 2p, 25% H 1s"], [13.1, 30.6, 1, "34% C 2p, 26% H 1s"], [13.6, 32.3, 2, "58% C 2p, 31% H 1s"], [14.4, 29.3, 2, "62% C 2p, 33% H 1s"], [14.6, 33.2, 2, "54% C 2p, 25% H 1s"], [15.4, 31.3, 2, "54% C 2p, 21% H 1s"], [16.3, 30.6, 2, "52% C 2p, 22% N 2p"], [16.7, 28.3, 2, "53% C 2p, 22% H 1s"], [19.8, 39.4, 2, "32% H 1s, 26% C 2p"], [22.3, 38.9, 2, "37% C 2s, 30% H 1s"], [24.0, 15.9, 4, "91% Cl 3s"], [24.4, 38.5, 2, "53% C 2s, 26% H 1s"], [27.9, 47.6, 2, "41% N 2s, 29% C 2s"], [43.9, 65.0, 2, "99% Ti 3p", "DFT's"], [45.0, 64.8, 4, "98% Ti 3p", "DFT's"], [69.9, 36.8, 2, "98% Ti 3s", "DFT's"], [280.4, 435.5, 6, "99% C 1s", "DFT's"], [392.5, 601.4, 2, "100% N 1s", "DFT's"]], "BEB_cross_section_Å²": {"10 eV": 0.153, "12 eV": 0.671, "15 eV": 3.25, "20 eV": 8.22, "30 eV": 15.1, "50 eV": 20.6, "70 eV": 21.7, "100 eV": 21.0, "200 eV": 16.6, "500 eV": 9.7, "1000 eV": 5.87}, "its_peak": {"eV": 72, "Å²": 21.7}, "BEB_rate_coefficient_for_Maxwellian_electrons_m³_per_s": {"kT = 2 eV": 5.2e-16, "kT = 3 eV": 4.4e-15, "kT = 5 eV": 2.9e-14, "kT = 10 eV": 1.5e-13}, "agreement": "Its first level, at 8.21 eV, is 4% above ωB97M-V's vertical ionisation energy. Its peak is 13% above that on Hartree–Fock's levels, and its rate at kT = 3 eV is 29% above theirs."}, "in_ωB97M-V": {"dipole_moment_D": 3.91, "mean_polarisability_Å³": 16.7}, "atoms_in_ωB97X-D3(BJ)_Å": "Ti 0.000 0.000 0.000; Cl -1.084 1.948 0.115; Cl -0.777 -1.913 0.853; C 3.629 -1.429 -0.184; C 2.385 -1.270 -1.054; N 1.661 -0.019 -0.821; C 2.331 1.186 -1.289; H 4.372 -0.642 -0.383; H 4.111 -2.399 -0.381; H 3.361 -1.389 0.884; H 2.654 -1.330 -2.125; H 1.695 -2.108 -0.858; H 2.556 1.113 -2.368; H 3.277 1.363 -0.750; H 1.687 2.064 -1.134", "notes_on_the_results": {"doubts": ["ωB97M-V is 0.38 eV from CCSD(T) for the vertical ionisation energy, so the main value is unsure.", "CCSD(T) is unsure, since its triples move it by 0.65 eV for the vertical ionisation energy."]}, "run_times": ["ωB97X-D3(BJ) relaxations of a neutral species, with its vibrations, and its single points in four functionals and with spin–orbit coupling, and its ions at that structure, its Hartree–Fock orbitals and its dipole in small fields, in PySCF (15 atoms): 1,679 s on 8 vCPUs (AMD EPYC).", "ωB97X-D3(BJ) single points of a neutral and its cation, with the neutral's Hartree–Fock orbitals and G0W0 levels, in PySCF (15 atoms): 326 s on 8 vCPUs (AMD EPYC)."]}